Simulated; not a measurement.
{"formula": "Ca6PdAg2", "space_group": "Immm", "property": "plasma frequency and Fermi velocity", "method": {"name": "r²SCAN", "program": "The DFT code and BoltzTraP2 26.3.1", "known_error": "In our tests on 28 metals, its plasma frequencies missed the measured ones by 13% in the median and were mostly too high, most of all in the magnets Fe and FeSn, at 1.7 and 2.6 times the measured."}, "notes": ["BoltzTraP2 interpolated the bands from 1245 irreducible k-points. The sums over the Fermi surface are at 300 K, without spin–orbit coupling. The plasma frequency is Drude's, unscreened. All electrons are taken to have one mean free path λ, which isn't calculated. Correlations that make electrons heavier are left out."], "values": {"plasma_frequency_eV": 2.54, "rms_fermi_velocity_1e5_m_per_s": 3.46, "resistivity_times_mean_free_path_1e-16_ohm_m2": 28.3, "lowest_plasma_frequency_eV": 2.31, "highest_plasma_frequency_eV": 2.69, "resistivity_times_mean_free_path_along_best_axis_1e-16_ohm_m2": 26.5, "resistivity_times_mean_free_path_along_worst_axis_1e-16_ohm_m2": 32.3}, "structure": {"cell": {"a": 9.993, "b": 10.186, "c": 10.604}, "sites": [["Ca", "8l", 0, 0.1825, 0.2611], ["Ca", "8m", 0.3059, 0, 0.3384], ["Ca", "8n", 0.2637, 0.1692, 0], ["Pd", "2a", 0, 0, 0], ["Pd", "2c", 0.5, 0.5, 0], ["Ag", "4g", 0, 0.3191, 0], ["Ag", "4j", 0.5, 0, 0.1274]], "relaxed_in": "r²SCAN", "starting_structure": "a calculated one from the Alexandria database"}, "ground_state": {"method": "r²SCAN", "program": "dft", "energy_above_hull_meV_per_atom": 87, "magnetic_order": "none"}, "notes_on_the_results": {"notes": ["The plasma frequency is 2.69 eV along b, 2.61 along a and 2.31 along c, with a root mean square of 2.54. On their own k-mesh, these sums have 0.62 states per eV and atom at the Fermi level.", "The resistivity times λ is 26.5 × 10⁻¹⁶ Ω m² along a, 26.9 along b and 32.3 along c, with a harmonic mean of 28.3."]}, "run_times": {"this_property": ["r²SCAN single point with band energies, 10 runs (18 atoms, 96 k-points): from 16 s (bands at 89 k-points) to 2.8 min (bands at 320 k-points) on 16 vCPUs, summing to 14 min.", "BoltzTraP2, band interpolation and Boltzmann transport, 5 runs (18 atoms, 10 bands): from 3 s (38 irreducible k-points) to 11 s (1,245 irreducible k-points) on 4 vCPUs (AMD EPYC), summing to 24 s.", "Together these used 3.6 vCPU-hours."]}}